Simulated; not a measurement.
{"formula": "C6H4N2O2S3", "space_group": "P2_1/c", "property": "band gap", "method": {"name": "HSE06, without phonons or spin–orbit coupling, but for the values that name the coupling", "program": "dft", "known_error": "In our tests on crystals of molecules or rare-gas atoms, HSE06's gap was 2 to 4.6 eV narrower than our G₀W₀'s and 3.8 narrower than one measured band gap, though 0.3 above one edge of absorption."}, "notes": ["HSE06's band edges were sought on its k-mesh, at points where the ground state's bands lie at or near their edges, and where its own levels pointed to a narrower gap. So a place that symmetry doesn't fix is usually taken from those bands, and is only rough.", "Coordinates of k are in the reciprocal axes of the conventional cell."], "values": {"band_gap_eV": 4.1, "gap_type": "indirect", "valence_top_at": "Γ", "conduction_bottom_at": "near k = (0.11, 0, −0.51)", "least_direct_gap_eV": 4.16, "least_direct_gap_at": "Γ", "band_gap_with_spin_orbit_eV": 4.1}, "structure": {"cell": {"a": 5.64, "b": 21.466, "c": 7.548, "beta": 112.72}, "sites": [["C", "4e", 0.0091, 0.0679, 0.2945], ["C", "4e", 0.1373, 0.5877, 0.5127], ["C", "4e", 0.2322, 0.0603, 0.2634], ["C", "4e", 0.3122, 0.2257, 0.2621], ["C", "4e", 0.4337, 0.7174, 0.2089], ["C", "4e", 0.4555, 0.6814, 0.7361], ["H", "4e", -0.0075, 0.0625, 0.4317], ["H", "4e", 0.1703, 0.191, 0.2549], ["H", "4e", 0.3375, 0.6728, 0.1879], ["H", "4e", 0.4212, 0.0478, 0.3647], ["O", "4e", 0.2196, 0.6, 0.8697], ["O", "4e", 0.4138, 0.0663, 0.715], ["N", "4e", 0.201, 0.5837, 0.3638], ["N", "4e", 0.302, 0.7294, 0.7078], ["S", "4e", 0.1793, 0.0731, 0.0291], ["S", "4e", 0.2335, 0.1976, 0.7356], ["S", "4e", 0.3601, 0.6039, 0.746]], "relaxed_in": "r²SCAN+rVV10", "starting_structure": "a measured one from the Crystallography Open Database"}, "ground_state": {"method": "r²SCAN+rVV10", "program": "dft", "energy_above_hull_meV_per_atom": 347, "band_gap_eV": 3.34, "magnetic_order": "none"}, "notes_on_the_results": {"notes": ["Spin–orbit coupling doesn't change the gap in r²SCAN on this structure, and so is taken not to change HSE06's."]}, "run_times": {"this_property": ["HSE06 single point with band energies (68 atoms, 10 k-points, bands at 7 k-points): 46 s on 32 vCPUs (Intel Xeon).", "r²SCAN single point, 2 runs (68 atoms): 15 s (12 k-points) and 17 s (60 k-points) on 16 vCPUs (Intel Xeon).", "r²SCAN single point with band energies, 2 runs (68 atoms, 12 k-points): 21 s (bands at 22 k-points) and 43 s (bands at 68 k-points) on 16 vCPUs (Intel Xeon).", "r²SCAN+SOC single point with band energies (68 atoms, 12 k-points, with a search for the band edges over many further k-points): 36 s on 16 vCPUs (Intel Xeon).", "Together these used 60 vCPU-minutes.", "Of these, the runs added for a study of the band edges with spin–orbit coupling (methods run: r²SCAN, r²SCAN+SOC) used 35 vCPU-minutes.", "A calculation may also rest on runs that weren't added for it."]}}